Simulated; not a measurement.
{"material": "amorphous SiO₂/largely crystalline HfO₂ with an oxide layer of 75% Sn and 25% Ag", "family": "dipole layers between amorphous silica and largely crystalline hafnia", "design": {"dopant": "Sn", "codopant": "Ag", "share": 25}, "added_cations_1e14_per_cm2": {"Ag": 1.81, "Sn": 5.44}, "method": "Learned potentials made this structure. NEP89 quenched the two films, and PET-MAD relaxed them, and then, with every mass set to 25 u, melted the middle of the stack at 5000 K, held it at 3200 K for 4.5 ps, cooled it to 1400 K in 9 ps and then to 100 K, and relaxed it. r²SCAN at 500 eV (PAW, Γ point, dipole correction) then relaxed it for up to 12 steps, towards 0.12 eV/Å. Atoms tagged 0 stayed where the potentials put them, and those tagged 2 moved as one body. The undoped stacks' and crystalline oxides' values were calculated beforehand in the DFT code, with the same PAW files. A threshold shift is the vacuum step of a blank, which is the same stack with a layer of HfO₂, less this stack's.", "check_against_measurements": "This method missed its check: for six elements, differences between mean shifts were 0.32 V off, where 0.25 was allowed and predicting no change gives 0.44. That supports a large change's direction, and not its size. The other quantities are unchecked. No measured shift was compared for Ag. No measured shift was compared for Sn.", "limits": "There is no silicon channel, gate metal or fixed charge, and the layer was put at the interface by hand. The potentials have no explicit long-range electrostatics. PET-MAD's energies favour large dipoles more than r²SCAN's do, so it probably exaggerates differences between layers. The slab's free faces can set its gap. The melt's height is fixed by an assumed volume for each oxide, which the added thickness mostly repeats.", "note": "This is one small glass. Its step scatters from glass to glass by 0.6 to 1.2 V, depending on the layer, so only the mean of many is a prediction. A state's shares are as the DFT code divides it among the atoms, and another division would give other shares.", "zero_of_the_shifts": "The blank only adds HfO₂ to HfO₂, which should shift nothing, yet its vacuum step lies 0.26 ± 0.05 V from that of the stack with no layer, for an unknown cause. So the zero of these shifts is unsure by about that much, and those from the blank were mostly more negative than the measured ones. This layer's mean shift is negative from the blank and positive from the stack with no layer, so the calculation doesn't show which way it moves a threshold.", "threshold_shift_of_all_cells_V": {"mean": -0.268, "standard_error": 0.071, "cells": 116, "mean_from_the_stack_with_no_layer": 0.018}, "r2SCAN": {"vacuum_step_hafnia_less_silica_eV": -1.713, "slab_gap_eV": 2.378, "highest_filled_state_shares": {"Si": 0.0, "O": 0.37, "Hf": 0.02, "Sn": 0.01, "Ag": 0.6}, "lowest_empty_state_shares": {"Si": 0.03, "O": 0.58, "Hf": 0.05, "Sn": 0.29, "Ag": 0.05}, "threshold_shift_V": 0.34, "largest_force_left_eV_per_angstrom": 0.077, "dopants": {"Ag": {"effective_coordination_number": 4.47, "oxygen_bond_angstrom": 2.407, "share_of_its_oxygens_on_Si": 0.33, "share_of_its_oxygens_on_Hf": 0.67}, "Sn": {"effective_coordination_number": 5.3, "oxygen_bond_angstrom": 2.039, "share_of_its_oxygens_on_Si": 0.31, "share_of_its_oxygens_on_Hf": 0.65}}, "Si_O_Si_bridges": 44, "oxygens_on_one_Si": 9, "O_O_bonds": 0}, "structure_from_the_learned_potentials": {"cell_angstrom": [10.5, 10.5, 29.0], "elements": "Si Si Si O Si O Si O O O O Si Si Si Si O O Si O Si Si O O Si O Si O O Si O O Si O Si O Si Si O Si Si Si O O O O O O O O Si O O O O Si O O O O O O O O O O O O O O O O O O Hf Hf O O O O O O O O O Hf O O O O O O O O Hf O O O Hf O Hf O O Hf O Hf Hf Hf O O O Hf O O Hf Hf O O Hf O O Hf Hf O O O Hf Hf O O Hf Hf O Hf O O O O Hf Hf O O Hf O O Sn Ag Ag O O O Sn Sn Sn O O O O O Sn O O O O Sn O", "tags": "101111000111011101011101101001101000010001110000010101001001000001010111211112112111222122212111221211221122222222112222112121111211212112121221111111111111111111111", "positions_angstrom": [[4.824, 6.597, 13.598], [4.583, 10.281, 6.12], [6.308, 3.962, 13.583], [2.252, 9.542, 11.696], [0.674, 9.309, 11.446], [8.381, 4.081, 10.034], [7.96, 3.932, 8.505], [3.571, 0.845, 5.362], [2.392, 4.998, 7.624], [3.058, 3.626, 11.252], [5.731, 6.978, 9.621], [2.517, 4.847, 14.902], [2.43, 1.911, 5.879], [3.365, 0.221, 11.522], [4.452, 3.224, 10.362], [3.138, 0.75, 9.973], [4.439, 0.126, 7.722], [3.629, 2.872, 12.642], [9.932, 1.533, 7.378], [8.465, 3.934, 11.606], [9.112, 1.033, 11.367], [4.624, 3.461, 18.262], [4.771, 2.489, 8.9], [4.564, 6.211, 10.446], [5.086, 4.684, 10.242], [3.667, 1.329, 8.524], [3.138, 6.461, 9.735], [2.744, 3.464, 5.45], [8.448, 7.494, 6.676], [5.593, 9.552, 18.038], [4.765, 10.064, 11.946], [3.612, 7.319, 6.407], [8.787, 4.915, 16.527], [7.721, 10.218, 5.938], [0.664, 5.128, 5.758], [2.115, 6.365, 8.455], [6.062, 6.389, 8.145], [7.967, 0.616, 12.461], [2.249, 4.91, 5.999], [8.604, 1.15, 8.232], [9.87, 1.815, 5.774], [6.072, 5.552, 13.958], [8.767, 0.875, 9.809], [8.976, 6.887, 10.416], [9.361, 3.34, 5.437], [0.924, 1.578, 5.309], [7.606, 2.42, 8.047], [9.434, 7.773, 7.954], [8.337, 8.736, 5.636], [10.06, 7.446, 9.385], [4.711, 6.505, 7.285], [4.842, 2.174, 11.546], [7.852, 10.403, 7.551], [0.025, 0.303, 11.614], [9.651, 4.77, 6.18], [9.295, 4.494, 7.753], [0.668, 6.308, 9.109], [6.132, 10.405, 5.593], [3.072, 6.178, 5.35], [9.203, 5.061, 12.52], [4.128, 8.732, 5.82], [7.008, 7.414, 7.37], [8.808, 6.131, 5.846], [6.715, 4.896, 8.135], [2.352, 7.602, 7.416], [0.316, 8.779, 9.957], [8.712, 0.802, 5.195], [5.273, 8.053, 14.164], [2.51, 1.845, 7.506], [10.399, 10.362, 18.127], [2.55, 7.027, 17.974], [9.35, 2.581, 11.832], [8.591, 1.632, 23.732], [1.144, 6.917, 19.643], [6.337, 10.187, 19.872], [3.484, 6.014, 14.306], [5.21, 1.27, 16.695], [8.561, 3.383, 21.777], [10.411, 3.416, 18.196], [10.254, 6.91, 18.24], [0.906, 8.618, 23.805], [4.972, 8.566, 20.187], [7.399, 5.09, 19.937], [10.283, 5.144, 20.169], [4.715, 5.12, 22.262], [8.594, 8.624, 23.741], [8.558, 10.371, 21.785], [10.311, 8.669, 20.145], [5.835, 3.374, 21.965], [3.345, 1.625, 23.744], [8.564, 6.882, 21.776], [2.238, 1.904, 19.163], [0.591, 6.876, 21.976], [1.065, 3.389, 19.829], [6.921, 3.868, 12.082], [8.93, 6.82, 14.344], [3.347, 8.615, 23.732], [7.305, 6.873, 23.358], [10.33, 1.599, 20.134], [9.971, 5.128, 22.263], [2.436, 3.537, 13.811], [2.925, 10.329, 18.065], [7.3, 3.378, 23.358], [3.312, 6.854, 21.784], [8.922, 5.07, 18.499], [1.277, 10.442, 19.547], [9.971, 8.623, 22.275], [3.306, 10.377, 21.787], [3.306, 3.364, 21.778], [3.345, 5.111, 23.738], [9.972, 1.626, 22.27], [0.904, 1.626, 23.8], [0.902, 5.126, 23.796], [7.302, 10.375, 23.366], [6.398, 6.814, 19.714], [5.489, 1.561, 20.154], [0.583, 3.376, 21.979], [2.056, 10.372, 23.375], [6.156, 8.621, 23.789], [0.584, 10.373, 21.992], [6.105, 3.457, 19.681], [1.241, 1.724, 14.284], [6.15, 5.124, 23.787], [7.509, 3.323, 14.475], [8.592, 5.132, 23.729], [9.579, 4.916, 14.781], [3.493, 1.755, 17.42], [2.816, 1.345, 12.736], [7.781, 0.345, 18.683], [2.054, 6.868, 23.369], [8.981, 8.544, 18.498], [2.235, 8.659, 19.836], [4.714, 1.625, 22.268], [3.089, 4.39, 16.371], [6.152, 1.631, 23.791], [7.538, 8.556, 19.964], [7.785, 6.815, 18.213], [4.723, 8.619, 22.265], [9.26, 1.701, 18.195], [5.83, 10.375, 21.981], [0.072, 8.283, 12.538], [2.055, 3.372, 23.366], [5.837, 6.87, 21.967], [2.197, 5.008, 19.428], [3.712, 5.29, 18.121], [9.754, 8.847, 15.017], [7.021, 7.014, 15.922], [4.563, 6.631, 12.0], [7.819, 3.087, 18.633], [8.397, 1.391, 16.367], [8.517, 1.508, 14.349], [3.813, 8.55, 18.45], [6.79, 0.073, 16.689], [5.091, 6.813, 18.064], [10.261, 0.404, 14.386], [4.84, 3.308, 13.708], [10.14, 2.927, 14.477], [4.942, 5.195, 20.125], [8.928, 7.152, 12.368], [2.169, 1.633, 15.945], [6.846, 0.128, 14.631], [8.11, 9.046, 16.708], [7.357, 8.287, 12.126], [6.247, 9.517, 13.082], [0.987, 5.341, 15.0]]}, "structure_after_r2SCAN": {"cell_angstrom": [10.5, 10.5, 29.0], "elements": "Si Si Si O Si O Si O O O O Si Si Si Si O O Si O Si Si O O Si O Si O O Si O O Si O Si O Si Si O Si Si Si O O O O O O O O Si O O O O Si O O O O O O O O O O O O O O O O O O Hf Hf O O O O O O O O O Hf O O O O O O O O Hf O O O Hf O Hf O O Hf O Hf Hf Hf O O O Hf O O Hf Hf O O Hf O O Hf Hf O O O Hf Hf O O Hf Hf O Hf O O O O Hf Hf O O Hf O O Sn Ag Ag O O O Sn Sn Sn O O O O O Sn O O O O Sn O", "tags": "101111000111011101011101101001101000010001110000010101001001000001010111211112112111222122212111221211221122222222112222112121111211212112121221111111111111111111111", "positions_angstrom": [[4.772, 6.442, 13.581], [4.583, 10.281, 6.12], [6.289, 3.815, 13.554], [2.284, 9.422, 11.641], [0.694, 9.264, 11.429], [8.366, 4.097, 10.028], [7.96, 3.932, 8.505], [3.571, 0.845, 5.362], [2.392, 4.998, 7.624], [3.066, 3.534, 11.248], [5.725, 6.961, 9.626], [2.468, 4.647, 14.843], [2.43, 1.911, 5.879], [3.381, 0.111, 11.457], [4.47, 3.186, 10.375], [3.128, 0.709, 9.947], [4.439, 0.126, 7.722], [3.624, 2.736, 12.617], [9.932, 1.533, 7.378], [8.466, 3.861, 11.581], [9.177, 0.993, 11.345], [4.384, 3.1, 18.202], [4.771, 2.489, 8.9], [4.559, 6.174, 10.434], [5.092, 4.652, 10.267], [3.667, 1.329, 8.524], [3.135, 6.434, 9.732], [2.744, 3.464, 5.45], [8.448, 7.494, 6.676], [5.37, 9.223, 17.932], [4.801, 9.953, 11.81], [3.612, 7.319, 6.407], [8.7, 4.687, 16.446], [7.721, 10.218, 5.938], [0.664, 5.128, 5.758], [2.115, 6.365, 8.455], [6.062, 6.389, 8.145], [8.047, 0.531, 12.426], [2.249, 4.91, 5.999], [8.604, 1.15, 8.232], [9.87, 1.815, 5.774], [6.045, 5.417, 13.906], [8.825, 0.816, 9.791], [8.999, 6.873, 10.434], [9.361, 3.34, 5.437], [0.924, 1.578, 5.309], [7.606, 2.42, 8.047], [9.434, 7.773, 7.954], [8.337, 8.736, 5.636], [10.055, 7.44, 9.382], [4.711, 6.505, 7.285], [4.872, 2.102, 11.522], [7.852, 10.403, 7.551], [0.116, 0.294, 11.646], [9.651, 4.77, 6.18], [9.295, 4.494, 7.753], [0.671, 6.312, 9.113], [6.132, 10.405, 5.593], [3.072, 6.178, 5.35], [9.175, 4.984, 12.516], [4.128, 8.732, 5.82], [7.008, 7.414, 7.37], [8.808, 6.131, 5.846], [6.715, 4.896, 8.135], [2.352, 7.602, 7.416], [0.293, 8.791, 9.938], [8.712, 0.802, 5.195], [5.156, 7.911, 14.162], [2.51, 1.845, 7.506], [10.171, 10.025, 18.033], [2.352, 6.686, 17.913], [9.4, 2.546, 11.75], [8.267, 1.288, 23.624], [0.901, 6.589, 19.532], [6.082, 9.853, 19.777], [3.45, 5.816, 14.273], [4.996, 0.927, 16.582], [8.237, 3.038, 21.67], [10.173, 3.063, 18.11], [10.062, 6.629, 18.113], [0.582, 8.274, 23.698], [4.701, 8.239, 20.087], [7.115, 4.745, 19.861], [10.007, 4.808, 20.061], [4.391, 4.776, 22.154], [8.27, 8.28, 23.634], [8.234, 10.027, 21.678], [10.041, 8.332, 20.056], [5.511, 3.029, 21.858], [3.021, 1.28, 23.636], [8.24, 6.538, 21.668], [1.98, 1.563, 19.075], [0.267, 6.532, 21.868], [0.816, 3.048, 19.746], [6.93, 3.731, 12.067], [8.996, 6.698, 14.353], [3.023, 8.271, 23.624], [6.981, 6.529, 23.25], [10.068, 1.256, 20.048], [9.647, 4.784, 22.155], [2.39, 3.35, 13.762], [2.705, 9.998, 17.987], [6.976, 3.034, 23.25], [2.988, 6.509, 21.676], [8.667, 4.69, 18.42], [1.043, 10.104, 19.456], [9.647, 8.279, 22.167], [2.982, 10.033, 21.679], [2.982, 3.02, 21.67], [3.021, 4.767, 23.63], [9.648, 1.281, 22.162], [0.58, 1.282, 23.692], [0.578, 4.782, 23.688], [6.978, 10.031, 23.258], [6.166, 6.486, 19.637], [5.206, 1.217, 20.05], [0.259, 3.031, 21.872], [1.732, 10.027, 23.267], [5.832, 8.277, 23.682], [0.26, 10.029, 21.884], [5.856, 3.105, 19.603], [1.164, 1.515, 14.153], [5.826, 4.78, 23.679], [7.463, 3.152, 14.454], [8.268, 4.788, 23.621], [9.558, 4.746, 14.73], [3.3, 1.416, 17.354], [2.859, 1.194, 12.69], [7.515, 0.054, 18.601], [1.73, 6.523, 23.261], [8.751, 8.204, 18.407], [1.98, 8.329, 19.724], [4.39, 1.281, 22.16], [2.999, 4.149, 16.297], [5.828, 1.286, 23.683], [7.28, 8.232, 19.858], [7.588, 6.465, 18.174], [4.399, 8.275, 22.157], [9.028, 1.357, 18.131], [5.506, 10.03, 21.873], [0.085, 8.249, 12.52], [1.731, 3.027, 23.259], [5.513, 6.526, 21.859], [1.927, 4.66, 19.311], [3.51, 4.96, 18.078], [9.793, 8.681, 15.122], [6.977, 6.669, 15.835], [4.524, 6.57, 11.992], [7.576, 2.773, 18.537], [8.21, 1.109, 16.299], [8.443, 1.326, 14.318], [3.596, 8.219, 18.339], [6.588, -0.227, 16.579], [4.89, 6.476, 17.986], [10.187, 0.232, 14.425], [4.812, 3.184, 13.695], [10.081, 2.748, 14.389], [4.652, 4.851, 20.021], [8.976, 7.078, 12.389], [2.059, 1.381, 15.83], [6.729, -0.039, 14.529], [7.878, 8.745, 16.626], [7.327, 8.091, 12.188], [6.143, 9.298, 13.045], [0.954, 5.173, 14.95]]}, "run_times": ["melt and quench of 2 cells with the learned potential PET-MAD, 64 runs (165 atoms): 2,189 to 5,012 s each on 4 vCPUs (AMD EPYC, Intel Xeon).", "r²SCAN relaxation, 127 runs (165 atoms): 136 to 1,533 s each on 16 vCPUs (AMD EPYC, Intel Xeon).", "HSE06 single point, 4 runs (165 atoms): 758 to 1,166 s each on 16 vCPUs (Intel Xeon)."]}